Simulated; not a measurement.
{"formula": "Ag2SbSe3", "space_group": "Cmc2_1", "property": "electric field gradients and quadrupole couplings", "method": {"name": "r²SCAN+rVV10", "program": "dft", "known_error": "In our tests on 74 crystals, 83 quadrupole couplings of various elements lay typically 10% from the measured ones, and within 25% four times in five, though small ones can be far off."}, "notes": ["The gradients are for atoms at rest. Vzz is the tensor's principal value of largest size. A coupling is the size of eQVzz/h, for the isotope's tabulated quadrupole moment Q (Stone, IAEA, INDC(NDS)-0833, 2021). A site's number counts its element's sites in the structure's order.", "Spin–orbit coupling is left out, which can move the gradients at and beside Sb. In our tests it moved some heavy elements' by next to nothing, and Bi's in Bi₂Se₃ by over half."], "caution": "Some of these results are doubtful; see the notes after them.", "values": {"sites": {"Ag": {"Vzz_1e21_V_per_m2": 5.29, "asymmetry": 0.53}, "Sb": {"Vzz_1e21_V_per_m2": -12.1, "asymmetry": 0.08, "Vzz_axis": "at 60° to its shortest bond (to Se)", "isotope": "121Sb", "quadrupole_coupling_size_MHz": 159, "highest_NQR_line_MHz": 47.6}, "Se1": {"Vzz_1e21_V_per_m2": 24.8, "asymmetry": 0.62}, "Se2": {"Vzz_1e21_V_per_m2": 25.5, "asymmetry": 0.21}}}, "structure": {"cell": {"a": 12.174, "b": 8.157, "c": 6.821}, "sites": [["Ag", "8b", 0.1725, 0.1623, 0], ["Sb", "4a", 0, 0.3154, 0.4675], ["Se", "4a", 0, 0.3007, 0.8431], ["Se", "8b", 0.1697, 0.1424, 0.3793]], "relaxed_in": "r²SCAN+rVV10", "starting_structure": "a calculated one from the Alexandria database"}, "ground_state": {"method": "r²SCAN+rVV10", "program": "dft", "energy_above_hull_meV_per_atom": 123, "magnetic_order": "none"}, "notes_on_the_results": {"notes": ["Among the atoms of Sb, Vzz lies along 2 different directions.", "By Löwdin's projections, Sb's p orbital along the axis of Vzz holds 1.00 electrons, and the two across it 0.80 each on average. These counts move charge from anions to cations, so they compare only between sites with like neighbours, and to about 0.03 electron. In our tests an imbalance of under 0.2 electron followed the gradient poorly.", "At Ag, Se1 and Se2, a coarser mesh of k-points may change the gradient by up to a quarter, or by 0.04 × 10²¹ V/m² where it is small.", "The remaining notes are on the crystal's structure and ground state.", "Another structure of this formula, one from Alexandria in space group Pnma, lies 108 meV per atom below the crystal."]}, "run_times": {"this_property": ["r²SCAN+rVV10 single point with electric field gradients, 2 runs (12 atoms): 24 s (240 k-points) and 34 s (576 k-points) on 16 vCPUs (AMD EPYC).", "r²SCAN+rVV10 single point (12 atoms, 240 k-points): 35 s on 16 vCPUs (AMD EPYC).", "Together these used 25 vCPU-minutes."]}}